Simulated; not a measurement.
{"formula": "K2CmF7", "space_group": "C2/c", "property": "refractive index and optical absorption", "method": {"name": "r²SCAN by independent particles, moved to HSE06's gap, without excitons, local fields, phonons or spin–orbit coupling", "program": "dft", "known_error": "We have no test on magnets, and in our tests on 54 other crystals with direct gaps over 1.2 eV, it missed the refractive index measured below the gap by 3% on average."}, "notes": ["The onsets share the error of HSE06's gap. We have no test on such magnets, and in our tests on four magnetic dioxides of actinides HSE06 missed the measured gap by 0.3 eV on average.", "Coordinates of k are in the reciprocal axes of the conventional cell.", "The remaining notes are on the crystal's structure and ground state.", "Nearly all the compounds of Cm from which the hull is built are copies of like elements' compounds, so a missing competing phase is likelier than usual.", "A partly filled 5f shell has several states in r²SCAN, and a calculation can end in one that is up to 0.1 eV per atom above the lowest, with another gap and another ranking of the magnetic orders.", "The ground state's moments on curium are the spins alone, without the orbital moments that spin–orbit coupling brings. The real moments on curium, and their order, may be quite different, or they may vanish.", "r²SCAN puts the filled 5f levels of curium too high and the empty ones too low, so the real gap may be much wider than r²SCAN's, as it was by 1.5 to 2 eV in our tests of three dioxides.", "r²SCAN can choose the wrong magnetic order, or give one to a crystal that really has none."], "caution": "Some of these results are doubtful; see the notes after them.", "values": {"refractive_index_at_long_wavelengths": 2.43, "electronic_permittivity": 5.88, "refractive_index_at_589_nm": 1.28, "refractive_index_at_589_nm_by_polarisation": {"at 51° from c": 1.07, "at 15° from a": 1.11, "along b": 1.6}, "birefringence_at_long_wavelengths": 0.2, "birefringence_at_589_nm": 0.528, "abbe_number": null, "onset_of_direct_absorption_at_1_per_μm_eV": 1.01, "onset_above_band_gap_eV": 0.01, "onset_of_direct_absorption_at_10_per_μm_eV": 1.06, "direct_absorption_at_589_nm_per_μm": 15, "efficiency_of_an_ideal_solar_cell_0.5_μm_thick_by_direct_absorption_percent": 31.1}, "structure": {"cell": {"a": 13.659, "b": 6.647, "c": 8.009, "beta": 125.49}, "sites": [["K", "8f", 0.1728, 0.0126, 0.2376], ["Cm", "4e", 0, 0.5202, 0.25], ["F", "4e", 0, 0.8448, 0.25], ["F", "8f", 0.0774, 0.3673, 0.0719], ["F", "8f", 0.1101, 0.2585, 0.4342], ["F", "8f", 0.1821, 0.4003, 0.8732]], "relaxed_in": "r²SCAN", "starting_structure": "a guess, made by putting other elements into another crystal's structure, with its cell estimated from like compounds, by learned potentials and a fit to DFT's volumes"}, "ground_state": {"method": "r²SCAN", "program": "dft", "energy_above_hull_meV_per_atom": 53, "magnetic_order": "ferromagnetic"}, "notes_on_the_results": {"notes": ["Every transition is moved up by 0.78 eV, which makes the least direct gap 1.01 eV, as in HSE06. That is also its band gap, to within 0.02 eV.", "The transition across r²SCAN's least direct gap, at the zone-boundary point k = (1, 0, 0), is forbidden or nearly so: its Kane energy 2|p|²/m is under 0.01 eV. No transition at that point up to 3.0 eV higher has a mean Kane energy of 1 eV. But absorption is strong just above that gap, so the transition across the least direct gap doesn't describe the edge.", "The polarisations' onsets lie close together: their spread, from where one reaches 1 per μm to where all do, is 0.01 eV.", "Up to 8 eV, the mean ε₂, smoothed by 0.1 eV, has peaks of 11 at 1.2 eV, 2.4 at 3.7 eV and 0.75 at 6.8 eV.", "Light of 589 nm lies above the direct gap, so the index there is the real part of a complex one, which we haven't tested and which can change fast with the wavelength. The mean index rises by 0.0454 from 656 to 486 nm, for an Abbe number of 6.3, which doesn't count, since the crystal absorbs at or near those wavelengths.", "Sunlight (AM1.5G) offers 48.4 mA/cm² above the band gap of 1.00 eV, of which a film 500 nm thick on a mirror, with no reflection at its front, absorbs 47.8. With only the radiative loss of a perfect absorber with that gap, a film's efficiency would be 31.1%. That is as uncertain as the absorption near the edge.", "The shift exceeds the gap that it corrects, so the strength of the absorption near the edge is uncertain. Where that absorption is strong, the index is uncertain too, even at long wavelengths. In a magnet one shift for all transitions is crude, and those within an ion's own shell, which colour many such crystals, are missing. If p, d or f levels of Cm form a band edge, spin–orbit coupling mixes them, which can brighten a weak or forbidden transition, though not one that parity forbids. r²SCAN misplaces the f levels of Cm, so the transitions from or to them are unreliable."]}, "run_times": {"this_property": ["HSE06 single point with band energies, 2 runs (20 atoms, 30 k-points, bands at 5 k-points, spin-polarised): 15 to 27 min each on 16 vCPUs (Intel Xeon).", "PBEsol+U single point, 2 runs (20 atoms, 16 k-points, spin-polarised): 27 to 31 s each on 4 vCPUs (Intel Xeon).", "PBEsol+U search for the lowest filling of the orbitals (20 atoms, 16 k-points, spin-polarised, light settings): 4.7 min on 4 vCPUs (Intel Xeon).", "r²SCAN single point with independent-particle optics, 2 runs (20 atoms, 144 k-points, spin-polarised): 41 s (1 k-point for the optics, 48 empty bands) and 7.8 min (87 empty bands, k·p interpolation between the k-points) on 16 vCPUs (AMD EPYC).", "Together these used 14 vCPU-hours."]}}